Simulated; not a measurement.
{"formula": "Ca2RhTaO6", "space_group": "P2_1/c", "property": "electric field gradients and quadrupole couplings", "method": {"name": "r²SCAN", "program": "dft", "known_error": "In our tests on 74 crystals, 83 quadrupole couplings of various elements lay typically 10% from the measured ones, and within 25% four times in five, though small ones can be far off."}, "notes": ["The gradients are for atoms at rest. Vzz is the tensor's principal value of largest size. A coupling is the size of eQVzz/h, for the isotope's tabulated quadrupole moment Q (Stone, IAEA, INDC(NDS)-0833, 2021). A site's number counts its element's sites in the structure's order.", "Spin–orbit coupling is left out, which can move the gradients at and beside Ta. In our tests it moved some heavy elements' by next to nothing, and Bi's in Bi₂Se₃ by over half.", "The remaining notes are on the crystal's structure and ground state.", "In our tests on compounds of Rh, Ir, Pd, Pt or Au with oxygen or a halogen, the gap in r²SCAN was typically 30 to 50% narrower than HSE06's, which may itself be too wide."], "values": {"sites": {"Ca": {"Vzz_1e21_V_per_m2": -2.15, "asymmetry": 0.19, "isotope": "43Ca", "quadrupole_coupling_size_MHz": 2.13, "highest_NQR_line_MHz": 0.454}, "Rh": {"Vzz_1e21_V_per_m2": 1.44, "asymmetry": 0.75}, "Ta": {"Vzz_1e21_V_per_m2": -4.15, "asymmetry": 0.27, "isotope": "181Ta", "quadrupole_coupling_size_MHz": 318, "highest_NQR_line_MHz": 67.7}, "O1": {"Vzz_1e21_V_per_m2": 7.38, "asymmetry": 0.26, "Vzz_axis": "towards a neighbouring Rh", "isotope": "17O", "quadrupole_coupling_size_MHz": 4.57, "highest_NQR_line_MHz": 1.35}, "O2": {"Vzz_1e21_V_per_m2": 7.39, "asymmetry": 0.26, "Vzz_axis": "towards a neighbouring Rh", "isotope": "17O", "quadrupole_coupling_size_MHz": 4.57, "highest_NQR_line_MHz": 1.35}, "O3": {"Vzz_1e21_V_per_m2": 7.6, "asymmetry": 0.07, "Vzz_axis": "towards a neighbouring Rh", "isotope": "17O", "quadrupole_coupling_size_MHz": 4.7, "highest_NQR_line_MHz": 1.41}}}, "structure": {"cell": {"a": 5.423, "b": 5.577, "c": 9.406, "beta": 124.59}, "sites": [["Ca", "4e", 0.2341, 0.0529, 0.7475], ["Rh", "2a", 0, 0, 0], ["Ta", "2d", 0.5, 0, 0.5], ["O", "4e", 0.1602, 0.1994, 0.4549], ["O", "4e", 0.2525, 0.7098, 0.45], ["O", "4e", 0.3466, 0.0283, 0.2535]], "relaxed_in": "r²SCAN", "starting_structure": "a calculated one from the Alexandria database"}, "ground_state": {"method": "r²SCAN", "program": "dft", "energy_above_hull_meV_per_atom": 2, "magnetic_order": "none"}, "notes_on_the_results": {"notes": ["By Löwdin's projections, O1's p orbital along the axis of Vzz holds 1.54 electrons, and the two across it 1.72 each on average; O2's p orbital along the axis of Vzz holds 1.54 electrons, and the two across it 1.72 each on average; O3's p orbital along the axis of Vzz holds 1.54 electrons, and the two across it 1.72 each on average. These counts move charge from anions to cations, so they compare only between sites with like neighbours, and to about 0.03 electron. In our tests an imbalance of under 0.2 electron followed the gradient poorly."]}, "run_times": {"this_property": ["r²SCAN single point with electric field gradients (20 atoms, 168 k-points): 9 s on 16 vCPUs (AMD EPYC).", "r²SCAN single point (20 atoms, 168 k-points): 12 s on 16 vCPUs (AMD EPYC).", "Together these used 5.6 vCPU-minutes."]}}